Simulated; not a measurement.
{"formula": "ScS", "space_group": "Fm-3m", "property": "shifts of the vibrations at Γ with pressure", "method": {"name": "harmonic modes at Γ, from force constants by perturbation theory in r²SCAN, in cells with 2% less and more volume, with the shape and atoms relaxed", "program": "The DFT code, with our own scripts for the modes and their slopes", "known_error": "In our only test on a metal, Sb, the slope was nearly twice the measured one, while in 14 insulators without moments, half of 62 measured slopes, all under 10 cm⁻¹ per GPa, were met within 0.4."}, "notes": ["A Grüneisen parameter is −d ln ν/d ln V, and a slope is that times the frequency over the bulk modulus, both at zero pressure and 0 K.", "In our tests, two codes' Grüneisen parameters differed by up to 0.15 for lines above 170 cm⁻¹, and mostly by up to 0.4 for those from 90 to 150, and none under 90 was compared.", "The k-points can move a metal's low modes far: in our tests a denser mesh raised one by half in one metal, and made a large imaginary one real in another.", "The remaining notes are on the crystal's structure and ground state.", "A real form can lie above another if it is made at high pressure or temperature. DFT can also misrank two forms, as r²SCAN puts rutile above anatase, and hcp Co above bcc."], "caution": "Some of these results are doubtful; see the notes after them.", "values": {"highest_mode_slope_cm-1_per_GPa": 5.9, "highest_mode_gruneisen_parameter": 2.0, "least_gruneisen_parameter_of_modes_from_50_cm-1": 2.0, "modes": [{"frequency_cm-1": 316, "symmetry": "T1u", "allowed_in": "infrared", "gruneisen_parameter": 2.0, "slope_cm-1_per_GPa": 5.9, "kinetic_energy_and_motion": "S 58%, Sc 42%"}], "bulk_modulus_GPa": 106}, "structure": {"cell": {"a": 5.209}, "sites": [["Sc", "4a", 0, 0, 0], ["S", "4b", 0.5, 0.5, 0.5]], "relaxed_in": "r²SCAN", "starting_structure": "a calculated one from the Materials Project"}, "ground_state": {"method": "r²SCAN", "program": "dft", "energy_above_hull_meV_per_atom": 16, "magnetic_order": "none"}, "notes_on_the_results": {"notes": ["If it's really a metal, free electrons largely hide the infrared lines.", "A separate calculation of its harmonic spectrum, by frozen waves, found no imaginary mode at its own wavevectors.", "The remaining notes are on the crystal's structure and ground state.", "The crystal lies 16 meV per atom above another structure of this formula, one built by analogy with a form of ScTe, in space group P6_3/mmc."]}, "run_times": {"this_property": ["r²SCAN relaxation in a fixed cell, 3 runs (2 atoms, 18×18×18 k-mesh, 1 step): 6 to 7 s each on 4 vCPUs (AMD EPYC), summing to 19 s.", "r²SCAN DFPT Γ-point phonons with their ground state, 3 runs (2 atoms, 18×18×18 k-mesh): 19 to 20 s each on 16 vCPUs (AMD EPYC), summing to 59 s.", "Together these used 17 vCPU-minutes."]}}